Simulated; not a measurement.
{"material": "amorphous Sc₀.₈Ta₀.₂O₁.₇ on GaN", "family": "amorphous insulators on GaN and silicon carbide", "design": {"channel": "GaN", "host": "Sc", "guest": "Ta", "share": 0.2, "nitrogen": 0}, "what": "one periodic stack of amorphous Sc₀.₈Ta₀.₂O₁.₇ and GaN(0001), with two interfaces", "formula": "Ga120Sc32Ta8H18N120O77", "method": "Quenched from the melt with the learned potential PET-MAD, and partly relaxed in r²SCAN with the channel's inner planes held. The barriers use this stack's line-up, HSE06 edges for the channel, and dielectric-dependent PBE0 edges for the vibrating glass. The channel is two mirrored halves, whose backs are capped with hydrogen and face each other across a gap.", "check_against_measurements": {"summary": "Barriers for holes were compared with 18 photoemission values from three groups, mostly of simple oxides on GaN. A change of insulator within one group's values was 0.63 eV off, against 1.03 eV for predicting no change, but among the metal oxides alone it was hardly better than predicting no change. Barriers for electrons failed the same check (1.6 eV off, no better than no change), and oxynitrides, the interface's own dipole and the other properties are unchecked.", "properties": {"barrier for holes": {"bar": "missed, with an error in a change of 0.63 eV, where 0.5 was allowed and predicting no change gives 1.03", "least_change_taken_as_resolved": "0.65 eV"}}, "failed": {"barrier for electrons": "an error in a change of 1.63 eV, against a bar of 0.50 and 1.60 for predicting no change"}}, "known_limit": "Against 12 measured cases on GaN and SiC, ten of this method's conduction edges were within about 0.8 eV, as often high as low. MgO's was about 3 eV too low, and that of an oxide of Al and Ti 1.5 eV too high. So a change in the barrier for electrons between insulators was no better than predicting none.", "caveats": ["By our own rule, a cell is partly crystallised if its cations' strongest Bragg peak is over half a perfect crystal's. Glassy ones have 0.15 to 0.4 of it, and some lie between.", "The hybrid's gaps of these glasses can miss those of real films by about 2 eV either way. Silica's is 9.9 eV against a measured 8.9 (Afanas'ev and Stesmans, 2000), and MgO's barriers on GaN are 2.3 eV for holes and 0.1 for electrons, against a measured 1.2 and 2.8 (Supardan and colleagues, 2019)."], "quench_ps": 13.8, "partly_crystallised": false, "strongest_bragg_peak_of_the_cations": 0.333, "barriers_ev": {"electrons": 1.826, "holes": 0.796}, "r2scan_gap_at_one_k_point_ev": 2.426, "largest_force_left_ev_angstrom": 0.125, "structure_from_learned_potential": {"lattice_angstrom": [[9.567, 5.524, 0.0], [-9.567, 5.524, 0.0], [0.0, 0.0, 46.436]], "sites_fractional": [["Ga", 0.9957, 0.4985, 0.6027], ["Ga", 0.1616, 0.8325, 0.6056], ["Ga", 0.9953, 0.9979, 0.604], ["Ga", 0.1619, 0.3325, 0.6043], ["Ga", 0.3296, 0.6661, 0.6044], ["Ga", 0.3283, 0.1651, 0.6042], ["Ga", 0.4963, 0.4998, 0.6053], ["Ga", 0.6626, 0.8318, 0.6039], ["Ga", 0.4941, 0.0001, 0.6043], ["Ga", 0.6618, 0.3317, 0.6027], ["Ga", 0.8288, 0.6657, 0.6035], ["Ga", 0.8295, 0.1665, 0.6046], ["N", 0.1631, 0.6671, 0.5908], ["N", 0.3264, 0.9981, 0.5906], ["N", 0.1627, 0.1664, 0.5905], ["N", 0.3305, 0.4993, 0.5909], ["N", 0.4958, 0.8332, 0.5904], ["N", 0.4945, 0.3328, 0.5905], ["N", 0.6622, 0.6641, 0.5904], ["N", 0.8292, 0.9987, 0.5907], ["N", 0.6612, 0.1652, 0.5904], ["N", 0.8295, 0.4992, 0.5899], ["N", 0.9961, 0.8308, 0.5905], ["N", 0.9981, 0.3342, 0.5898], ["Ga", 0.1666, 0.6673, 0.5485], ["Ga", 0.3323, 0.9996, 0.5485], ["Ga", 0.1663, 0.1668, 0.5485], ["Ga", 0.3331, 0.4999, 0.5487], ["Ga", 0.4995, 0.8334, 0.5485], ["Ga", 0.499, 0.3334, 0.5484], ["Ga", 0.6659, 0.6661, 0.5484], ["Ga", 0.8329, 0.9999, 0.5486], ["Ga", 0.6661, 0.1662, 0.5484], ["Ga", 0.833, 0.5001, 0.5479], ["Ga", 0.0, 0.8331, 0.5485], ["Ga", 0.0, 0.3333, 0.5481], ["N", 0.0, 0.5, 0.5345], ["N", 0.1667, 0.8333, 0.5345], ["N", 0.0, 0.0, 0.5345], ["N", 0.1667, 0.3333, 0.5345], ["N", 0.3333, 0.6667, 0.5345], ["N", 0.3333, 0.1667, 0.5345], ["N", 0.5, 0.5, 0.5345], ["N", 0.6667, 0.8333, 0.5345], ["N", 0.5, 0.0, 0.5345], ["N", 0.6667, 0.3333, 0.5345], ["N", 0.8333, 0.6667, 0.5345], ["N", 0.8333, 0.1667, 0.5345], ["Ga", 0.0, 0.5, 0.4924], ["Ga", 0.1667, 0.8333, 0.4924], ["Ga", 0.0, 0.0, 0.4924], ["Ga", 0.1667, 0.3333, 0.4924], ["Ga", 0.3333, 0.6667, 0.4924], ["Ga", 0.3333, 0.1667, 0.4924], ["Ga", 0.5, 0.5, 0.4924], ["Ga", 0.6667, 0.8333, 0.4924], ["Ga", 0.5, 0.0, 0.4924], ["Ga", 0.6667, 0.3333, 0.4924], ["Ga", 0.8333, 0.6667, 0.4924], ["Ga", 0.8333, 0.1667, 0.4924], ["N", 0.1667, 0.6667, 0.4786], ["N", 0.3333, 1.0, 0.4786], ["N", 0.1667, 0.1667, 0.4786], ["N", 0.3333, 0.5, 0.4786], ["N", 0.5, 0.8333, 0.4786], ["N", 0.5, 0.3333, 0.4786], ["N", 0.6667, 0.6667, 0.4786], ["N", 0.8333, 1.0, 0.4786], ["N", 0.6667, 0.1667, 0.4786], ["N", 0.8333, 0.5, 0.4786], ["N", 0.0, 0.8333, 0.4786], ["N", 1.0, 0.3333, 0.4786], ["Ga", 0.1667, 0.6667, 0.4364], ["Ga", 0.3333, 1.0, 0.4364], ["Ga", 0.1667, 0.1667, 0.4364], ["Ga", 0.3333, 0.5, 0.4364], ["Ga", 0.5, 0.8333, 0.4364], ["Ga", 0.5, 0.3333, 0.4364], ["Ga", 0.6667, 0.6667, 0.4364], ["Ga", 0.8333, 1.0, 0.4364], ["Ga", 0.6667, 0.1667, 0.4364], ["Ga", 0.8333, 0.5, 0.4364], ["Ga", 0.0, 0.8333, 0.4364], ["Ga", 1.0, 0.3333, 0.4364], ["N", 0.0, 0.5, 0.4226], ["N", 0.1667, 0.8333, 0.4226], ["N", 0.0, 0.0, 0.4226], ["N", 0.1667, 0.3333, 0.4226], ["N", 0.3333, 0.6667, 0.4226], ["N", 0.3333, 0.1667, 0.4226], ["N", 0.5, 0.5, 0.4226], ["N", 0.6667, 0.8333, 0.4226], ["N", 0.5, 0.0, 0.4226], ["N", 0.6667, 0.3333, 0.4226], ["N", 0.8333, 0.6667, 0.4226], ["N", 0.8333, 0.1667, 0.4226], ["Ga", 0.0, 0.5, 0.3805], ["Ga", 0.1667, 0.8333, 0.3805], ["Ga", 0.0, 0.0, 0.3805], ["Ga", 0.1667, 0.3333, 0.3805], ["Ga", 0.3333, 0.6667, 0.3805], ["Ga", 0.3333, 0.1667, 0.3805], ["Ga", 0.5, 0.5, 0.3805], ["Ga", 0.6667, 0.8333, 0.3805], ["Ga", 0.5, 0.0, 0.3805], ["Ga", 0.6667, 0.3333, 0.3805], ["Ga", 0.8333, 0.6667, 0.3805], ["Ga", 0.8333, 0.1667, 0.3805], ["N", 0.1667, 0.6667, 0.3667], ["N", 0.3333, 1.0, 0.3667], ["N", 0.1667, 0.1667, 0.3667], ["N", 0.3333, 0.5, 0.3667], ["N", 0.5, 0.8333, 0.3667], ["N", 0.5, 0.3333, 0.3667], ["N", 0.6667, 0.6667, 0.3667], ["N", 0.8333, 1.0, 0.3667], ["N", 0.6667, 0.1667, 0.3667], ["N", 0.8333, 0.5, 0.3667], ["N", 0.0, 0.8333, 0.3667], ["N", 1.0, 0.3333, 0.3667], ["H", 0.3333, 1.0, 0.3447], ["H", 0.1667, 0.1667, 0.3447], ["H", 0.3333, 0.5, 0.3447], ["H", 0.5, 0.8333, 0.3447], ["H", 0.6667, 0.6667, 0.3447], ["H", 0.6667, 0.1667, 0.3447], ["H", 0.8333, 0.5, 0.3447], ["H", 0.0, 0.8333, 0.3447], ["H", 1.0, 0.3333, 0.3447], ["Ga", 0.0069, 0.5071, 0.0004], ["Ga", 0.1715, 0.8387, 0.0007], ["Ga", 0.9998, 0.0016, 0.9992], ["Ga", 0.1706, 0.3369, 0.0065], ["Ga", 0.3365, 0.67, 0.9989], ["Ga", 0.3409, 0.1709, 0.9982], ["Ga", 0.5041, 0.5007, 0.9982], ["Ga", 0.668, 0.835, 0.999], ["Ga", 0.5028, 0.0021, 0.9996], ["Ga", 0.6694, 0.3364, 0.0005], ["Ga", 0.8397, 0.6725, 0.9989], ["Ga", 0.8358, 0.1653, 0.0011], ["N", 0.1716, 0.6723, 0.0146], ["N", 0.3376, 0.0052, 0.0139], ["N", 0.1707, 0.1683, 0.0124], ["N", 0.3388, 0.5031, 0.0134], ["N", 0.5029, 0.8356, 0.0133], ["N", 0.5025, 0.3356, 0.0138], ["N", 0.6688, 0.668, 0.0124], ["N", 0.8349, 0.9993, 0.0145], ["N", 0.6701, 0.1694, 0.0138], ["N", 0.8366, 0.5031, 0.0137], ["N", 0.0049, 0.8393, 0.0139], ["N", 0.0027, 0.3362, 0.0138], ["Ga", 0.1676, 0.6678, 0.056], ["Ga", 0.3342, 0.0007, 0.0557], ["Ga", 0.1673, 0.1648, 0.056], ["Ga", 0.3363, 0.5025, 0.0562], ["Ga", 0.5007, 0.834, 0.0554], ["Ga", 0.5002, 0.3335, 0.0556], ["Ga", 0.6673, 0.667, 0.055], ["Ga", 0.8332, 0.9991, 0.056], ["Ga", 0.6665, 0.1669, 0.0558], ["Ga", 0.8336, 0.5007, 0.0556], ["Ga", 0.0005, 0.8337, 0.0557], ["Ga", 0.9988, 0.3338, 0.0566], ["N", 0.0, 0.5, 0.0697], ["N", 0.1667, 0.8333, 0.0697], ["N", 0.0, 0.0, 0.0697], ["N", 0.1667, 0.3333, 0.0697], ["N", 0.3333, 0.6667, 0.0697], ["N", 0.3333, 0.1667, 0.0697], ["N", 0.5, 0.5, 0.0697], ["N", 0.6667, 0.8333, 0.0697], ["N", 0.5, 0.0, 0.0697], ["N", 0.6667, 0.3333, 0.0697], ["N", 0.8333, 0.6667, 0.0697], ["N", 0.8333, 0.1667, 0.0697], ["Ga", 0.0, 0.5, 0.1119], ["Ga", 0.1667, 0.8333, 0.1119], ["Ga", 0.0, 0.0, 0.1119], ["Ga", 0.1667, 0.3333, 0.1119], ["Ga", 0.3333, 0.6667, 0.1119], ["Ga", 0.3333, 0.1667, 0.1119], ["Ga", 0.5, 0.5, 0.1119], ["Ga", 0.6667, 0.8333, 0.1119], ["Ga", 0.5, 0.0, 0.1119], ["Ga", 0.6667, 0.3333, 0.1119], ["Ga", 0.8333, 0.6667, 0.1119], ["Ga", 0.8333, 0.1667, 0.1119], ["N", 0.1667, 0.6667, 0.1256], ["N", 0.3333, 1.0, 0.1256], ["N", 0.1667, 0.1667, 0.1256], ["N", 0.3333, 0.5, 0.1256], ["N", 0.5, 0.8333, 0.1256], ["N", 0.5, 0.3333, 0.1256], ["N", 0.6667, 0.6667, 0.1256], ["N", 0.8333, 1.0, 0.1256], ["N", 0.6667, 0.1667, 0.1256], ["N", 0.8333, 0.5, 0.1256], ["N", 0.0, 0.8333, 0.1256], ["N", 1.0, 0.3333, 0.1256], ["Ga", 0.1667, 0.6667, 0.1678], ["Ga", 0.3333, 1.0, 0.1678], ["Ga", 0.1667, 0.1667, 0.1678], ["Ga", 0.3333, 0.5, 0.1678], ["Ga", 0.5, 0.8333, 0.1678], ["Ga", 0.5, 0.3333, 0.1678], ["Ga", 0.6667, 0.6667, 0.1678], ["Ga", 0.8333, 1.0, 0.1678], ["Ga", 0.6667, 0.1667, 0.1678], ["Ga", 0.8333, 0.5, 0.1678], ["Ga", 0.0, 0.8333, 0.1678], ["Ga", 1.0, 0.3333, 0.1678], ["N", 0.0, 0.5, 0.1816], ["N", 0.1667, 0.8333, 0.1816], ["N", 0.0, 0.0, 0.1816], ["N", 0.1667, 0.3333, 0.1816], ["N", 0.3333, 0.6667, 0.1816], ["N", 0.3333, 0.1667, 0.1816], ["N", 0.5, 0.5, 0.1816], ["N", 0.6667, 0.8333, 0.1816], ["N", 0.5, 0.0, 0.1816], ["N", 0.6667, 0.3333, 0.1816], ["N", 0.8333, 0.6667, 0.1816], ["N", 0.8333, 0.1667, 0.1816], ["Ga", 0.0, 0.5, 0.2237], ["Ga", 0.1667, 0.8333, 0.2237], ["Ga", 0.0, 0.0, 0.2237], ["Ga", 0.1667, 0.3333, 0.2237], ["Ga", 0.3333, 0.6667, 0.2237], ["Ga", 0.3333, 0.1667, 0.2237], ["Ga", 0.5, 0.5, 0.2237], ["Ga", 0.6667, 0.8333, 0.2237], ["Ga", 0.5, 0.0, 0.2237], ["Ga", 0.6667, 0.3333, 0.2237], ["Ga", 0.8333, 0.6667, 0.2237], ["Ga", 0.8333, 0.1667, 0.2237], ["N", 0.1667, 0.6667, 0.2375], ["N", 0.3333, 1.0, 0.2375], ["N", 0.1667, 0.1667, 0.2375], ["N", 0.3333, 0.5, 0.2375], ["N", 0.5, 0.8333, 0.2375], ["N", 0.5, 0.3333, 0.2375], ["N", 0.6667, 0.6667, 0.2375], ["N", 0.8333, 1.0, 0.2375], ["N", 0.6667, 0.1667, 0.2375], ["N", 0.8333, 0.5, 0.2375], ["N", 0.0, 0.8333, 0.2375], ["N", 1.0, 0.3333, 0.2375], ["H", 0.3333, 1.0, 0.2595], ["H", 0.1667, 0.1667, 0.2595], ["H", 0.3333, 0.5, 0.2595], ["H", 0.5, 0.8333, 0.2595], ["H", 0.6667, 0.6667, 0.2595], ["H", 0.6667, 0.1667, 0.2595], ["H", 0.8333, 0.5, 0.2595], ["H", 0.0, 0.8333, 0.2595], ["H", 1.0, 0.3333, 0.2595], ["Sc", 0.3183, 0.4987, 0.6707], ["Ta", 0.1281, 0.5752, 0.7729], ["Ta", 0.4669, 0.9623, 0.8357], ["O", 0.4803, 0.6736, 0.693], ["Sc", 0.3595, 0.1927, 0.7968], ["O", 0.8655, 0.9173, 0.8046], ["Ta", 0.2737, 0.8968, 0.7672], ["Sc", 0.0048, 0.8459, 0.9328], ["Sc", 0.5099, 0.8542, 0.6658], ["O", 0.8686, 0.9315, 0.7478], ["O", 0.9852, 0.0006, 0.9594], ["O", 0.3251, 0.3273, 0.6913], ["O", 0.8428, 0.1937, 0.6423], ["O", 0.0405, 0.7634, 0.8561], ["O", 0.3735, 0.0534, 0.8546], ["O", 0.693, 0.3431, 0.8655], ["Sc", 0.1603, 0.6637, 0.6707], ["O", 0.3409, 0.8031, 0.8537], ["O", 0.0241, 0.527, 0.9614], ["O", 0.7548, 0.0704, 0.9099], ["O", 0.0103, 0.6742, 0.9121], ["O", 0.6396, 0.8079, 0.6431], ["O", 0.3317, 0.1675, 0.6446], ["O", 0.4375, 0.9422, 0.7426], ["Ta", 0.8217, 0.4934, 0.6663], ["O", 0.0152, 0.3591, 0.781], ["Sc", 0.2107, 0.3453, 0.7775], ["O", 0.279, 0.0676, 0.7563], ["Sc", 0.9733, 0.7294, 0.8176], ["O", 0.7734, 0.621, 0.7664], ["O", 0.833, 0.1474, 0.962], ["O", 0.491, 0.4992, 0.6462], ["O", 0.7893, 0.5949, 0.8344], ["Sc", 0.3263, 0.9978, 0.6712], ["Sc", 0.3909, 0.7384, 0.7267], ["O", 0.818, 0.3453, 0.6884], ["Sc", 0.8623, 0.5149, 0.9388], ["O", 0.6984, 0.5, 0.9134], ["Sc", 0.9785, 0.3123, 0.6697], ["O", 0.1279, 0.198, 0.7466], ["O", 0.8739, 0.6869, 0.9604], ["Sc", 0.5946, 0.9835, 0.7705], ["O", 0.0306, 0.5839, 0.8062], ["Sc", 0.9893, 0.8405, 0.6712], ["O", 0.9818, 0.5069, 0.6437], ["O", 0.392, 0.3398, 0.7664], ["O", 0.2908, 0.7586, 0.7913], ["Sc", 0.4885, 0.3289, 0.6688], ["O", 0.6786, 0.8498, 0.9592], ["O", 0.962, 0.6447, 0.6911], ["Sc", 0.427, 0.671, 0.7958], ["Sc", 0.2164, 0.865, 0.8777], ["Sc", 0.8581, 0.5543, 0.8734], ["O", 0.5556, 0.7912, 0.7573], ["Sc", 0.6972, 0.1805, 0.9376], ["O", 0.7464, 0.1331, 0.7414], ["Sc", 0.6476, 0.1697, 0.7078], ["O", 0.2341, 0.5039, 0.8089], ["O", 0.4723, 0.9896, 0.6437], ["O", 0.1972, 0.988, 0.9102], ["O", 0.323, 0.6608, 0.9606], ["O", 0.8197, 0.8272, 0.6914], ["Sc", 0.3023, 0.2221, 0.7302], ["O", 0.6625, 0.3635, 0.6425], ["Sc", 0.6471, 0.4874, 0.8054], ["Sc", 0.1451, 0.1565, 0.668], ["O", 0.9268, 0.2183, 0.8439], ["O", 0.1609, 0.0057, 0.6911], ["Sc", 0.4924, 0.263, 0.867], ["O", 0.5034, 0.0219, 0.9599], ["Ta", 0.8199, 0.982, 0.9365], ["O", 0.1738, 0.1773, 0.802], ["O", 0.2857, 0.5603, 0.7555], ["O", 0.4292, 0.0286, 0.7967], ["Sc", 0.8078, 0.2538, 0.8756], ["O", 0.3605, 0.1749, 0.9582], ["O", 0.3316, 0.8222, 0.6904], ["O", 0.6471, 0.9894, 0.6948], ["O", 0.8326, 0.3441, 0.9147], ["O", 0.1916, 0.8595, 0.9603], ["O", 0.6755, 0.3428, 0.9601], ["O", 0.8716, 0.8857, 0.9111], ["O", 0.1807, 0.7291, 0.7435], ["Ta", 0.3557, 0.0194, 0.9342], ["O", 0.6427, 0.061, 0.8535], ["Sc", 0.7907, 0.0381, 0.8259], ["O", 0.824, 0.662, 0.6445], ["Sc", 0.0384, 0.0197, 0.7746], ["O", 0.4713, 0.1704, 0.6949], ["O", 0.3278, 0.8538, 0.9132], ["Sc", 0.1923, 0.6861, 0.9395], ["O", 0.5736, 0.6243, 0.8002], ["O", 0.0124, 0.9921, 0.6431], ["O", 0.4266, 0.3426, 0.8987], ["O", 0.1561, 0.5, 0.6889], ["O", 0.6774, 0.502, 0.6913], ["Sc", 0.8066, 0.5363, 0.732], ["Sc", 0.7294, 0.7751, 0.7742], ["O", 0.1549, 0.8275, 0.6464], ["Ta", 0.8159, 0.3026, 0.7678], ["O", 0.5141, 0.1725, 0.9142], ["Sc", 0.0398, 0.4175, 0.8295], ["O", 0.159, 0.3312, 0.6448], ["O", 0.9669, 0.4619, 0.8633], ["O", 0.1003, 0.8701, 0.7862], ["O", 0.9525, 0.4946, 0.7495], ["O", 0.7339, 0.3607, 0.7941], ["O", 0.6944, 0.33, 0.7388], ["O", 0.5627, 0.8812, 0.811], ["O", 0.4817, 0.327, 0.826], ["Sc", 0.8283, 0.9997, 0.7109], ["O", 0.9877, 0.1589, 0.6908], ["Sc", 0.655, 0.6772, 0.6711], ["Ta", 0.531, 0.3695, 0.9316], ["O", 0.4984, 0.4736, 0.959], ["O", 0.3195, 0.6607, 0.6443], ["O", 0.7611, 0.1351, 0.7936]]}, "structure_after_r2scan": {"lattice_angstrom": [[9.567, 5.524, 0.0], [-9.567, 5.524, 0.0], [0.0, 0.0, 46.436]], "sites_fractional": [["Ga", 0.9976, 0.4994, 0.6028], ["Ga", 0.1636, 0.8335, 0.6055], ["Ga", 0.9968, 0.998, 0.6038], ["Ga", 0.1639, 0.3342, 0.6037], ["Ga", 0.3316, 0.667, 0.6045], ["Ga", 0.331, 0.166, 0.604], ["Ga", 0.4986, 0.5005, 0.6056], ["Ga", 0.6639, 0.8321, 0.6044], ["Ga", 0.4965, 0.0001, 0.6044], ["Ga", 0.6639, 0.333, 0.6031], ["Ga", 0.8305, 0.6669, 0.6038], ["Ga", 0.8312, 0.1678, 0.6049], ["N", 0.1649, 0.6679, 0.5909], ["N", 0.3289, 0.9988, 0.5906], ["N", 0.1645, 0.1672, 0.5906], ["N", 0.333, 0.5005, 0.5909], ["N", 0.4979, 0.8336, 0.5905], ["N", 0.497, 0.3341, 0.5906], ["N", 0.664, 0.665, 0.5906], ["N", 0.8304, 0.9994, 0.5909], ["N", 0.663, 0.1663, 0.5905], ["N", 0.8314, 0.5006, 0.5901], ["N", 0.9977, 0.8312, 0.5904], ["N", 0.9994, 0.335, 0.5898], ["Ga", 0.1669, 0.6674, 0.5486], ["Ga", 0.3327, 0.9996, 0.5486], ["Ga", 0.1665, 0.1669, 0.5485], ["Ga", 0.3337, 0.5002, 0.5487], ["Ga", 0.4998, 0.8335, 0.5486], ["Ga", 0.4994, 0.3338, 0.5485], ["Ga", 0.6661, 0.6663, 0.5485], ["Ga", 0.8328, 1.0, 0.5488], ["Ga", 0.6662, 0.1663, 0.5485], ["Ga", 0.8332, 0.5003, 0.5481], ["Ga", 0.0001, 0.833, 0.5485], ["Ga", 0.0, 0.3334, 0.5481], ["N", 0.0, 0.5, 0.5345], ["N", 0.1667, 0.8333, 0.5345], ["N", 0.0, 0.0, 0.5345], ["N", 0.1667, 0.3333, 0.5345], ["N", 0.3333, 0.6667, 0.5345], ["N", 0.3333, 0.1667, 0.5345], ["N", 0.5, 0.5, 0.5345], ["N", 0.6667, 0.8333, 0.5345], ["N", 0.5, 0.0, 0.5345], ["N", 0.6667, 0.3333, 0.5345], ["N", 0.8333, 0.6667, 0.5345], ["N", 0.8333, 0.1667, 0.5345], ["Ga", 0.0, 0.5, 0.4924], ["Ga", 0.1667, 0.8333, 0.4924], ["Ga", 0.0, 0.0, 0.4924], ["Ga", 0.1667, 0.3333, 0.4924], ["Ga", 0.3333, 0.6667, 0.4924], ["Ga", 0.3333, 0.1667, 0.4924], ["Ga", 0.5, 0.5, 0.4924], ["Ga", 0.6667, 0.8333, 0.4924], ["Ga", 0.5, 0.0, 0.4924], ["Ga", 0.6667, 0.3333, 0.4924], ["Ga", 0.8333, 0.6667, 0.4924], ["Ga", 0.8333, 0.1667, 0.4924], ["N", 0.1667, 0.6667, 0.4786], ["N", 0.3333, 1.0, 0.4786], ["N", 0.1667, 0.1667, 0.4786], ["N", 0.3333, 0.5, 0.4786], ["N", 0.5, 0.8333, 0.4786], ["N", 0.5, 0.3333, 0.4786], ["N", 0.6667, 0.6667, 0.4786], ["N", 0.8333, 1.0, 0.4786], ["N", 0.6667, 0.1667, 0.4786], ["N", 0.8333, 0.5, 0.4786], ["N", 0.0, 0.8333, 0.4786], ["N", 1.0, 0.3333, 0.4786], ["Ga", 0.1667, 0.6667, 0.4364], ["Ga", 0.3333, 1.0, 0.4364], ["Ga", 0.1667, 0.1667, 0.4364], ["Ga", 0.3333, 0.5, 0.4364], ["Ga", 0.5, 0.8333, 0.4364], ["Ga", 0.5, 0.3333, 0.4364], ["Ga", 0.6667, 0.6667, 0.4364], ["Ga", 0.8333, 1.0, 0.4364], ["Ga", 0.6667, 0.1667, 0.4364], ["Ga", 0.8333, 0.5, 0.4364], ["Ga", 0.0, 0.8333, 0.4364], ["Ga", 1.0, 0.3333, 0.4364], ["N", 0.0, 0.5, 0.4226], ["N", 0.1667, 0.8333, 0.4226], ["N", 0.0, 0.0, 0.4226], ["N", 0.1667, 0.3333, 0.4226], ["N", 0.3333, 0.6667, 0.4226], ["N", 0.3333, 0.1667, 0.4226], ["N", 0.5, 0.5, 0.4226], ["N", 0.6667, 0.8333, 0.4226], ["N", 0.5, 0.0, 0.4226], ["N", 0.6667, 0.3333, 0.4226], ["N", 0.8333, 0.6667, 0.4226], ["N", 0.8333, 0.1667, 0.4226], ["Ga", 0.0, 0.5, 0.3805], ["Ga", 0.1667, 0.8333, 0.3805], ["Ga", 0.0, 0.0, 0.3805], ["Ga", 0.1667, 0.3333, 0.3805], ["Ga", 0.3333, 0.6667, 0.3805], ["Ga", 0.3333, 0.1667, 0.3805], ["Ga", 0.5, 0.5, 0.3805], ["Ga", 0.6667, 0.8333, 0.3805], ["Ga", 0.5, 0.0, 0.3805], ["Ga", 0.6667, 0.3333, 0.3805], ["Ga", 0.8333, 0.6667, 0.3805], ["Ga", 0.8333, 0.1667, 0.3805], ["N", 0.1667, 0.6667, 0.3667], ["N", 0.3333, 1.0, 0.3667], ["N", 0.1667, 0.1667, 0.3667], ["N", 0.3333, 0.5, 0.3667], ["N", 0.5, 0.8333, 0.3667], ["N", 0.5, 0.3333, 0.3667], ["N", 0.6667, 0.6667, 0.3667], ["N", 0.8333, 1.0, 0.3667], ["N", 0.6667, 0.1667, 0.3667], ["N", 0.8333, 0.5, 0.3667], ["N", 0.0, 0.8333, 0.3667], ["N", 1.0, 0.3333, 0.3667], ["H", 0.3333, 1.0, 0.3447], ["H", 0.1667, 0.1667, 0.3447], ["H", 0.3333, 0.5, 0.3447], ["H", 0.5, 0.8333, 0.3447], ["H", 0.6667, 0.6667, 0.3447], ["H", 0.6667, 0.1667, 0.3447], ["H", 0.8333, 0.5, 0.3447], ["H", 0.0, 0.8333, 0.3447], ["H", 1.0, 0.3333, 0.3447], ["Ga", 0.005, 0.504, 0.0004], ["Ga", 0.1704, 0.836, 0.0008], ["Ga", 0.9986, 0.9989, 0.9991], ["Ga", 0.1702, 0.3352, 0.0061], ["Ga", 0.3354, 0.6674, 0.9994], ["Ga", 0.3401, 0.1681, 0.998], ["Ga", 0.5027, 0.4972, 0.9976], ["Ga", 0.6665, 0.832, 0.9994], ["Ga", 0.5016, 0.9994, 0.9996], ["Ga", 0.6684, 0.3336, 0.0003], ["Ga", 0.8385, 0.6691, 0.9987], ["Ga", 0.8349, 0.1626, 0.0009], ["N", 0.17, 0.6696, 0.0146], ["N", 0.3368, 0.0029, 0.0139], ["N", 0.1699, 0.1663, 0.0122], ["N", 0.3387, 0.5006, 0.0135], ["N", 0.502, 0.8336, 0.0135], ["N", 0.5016, 0.3328, 0.0137], ["N", 0.6676, 0.6648, 0.0123], ["N", 0.8341, 0.9968, 0.0146], ["N", 0.6695, 0.1668, 0.0137], ["N", 0.8355, 0.5005, 0.0138], ["N", 0.0036, 0.8366, 0.0137], ["N", 0.0018, 0.3333, 0.0138], ["Ga", 0.1673, 0.6676, 0.056], ["Ga", 0.334, 0.0005, 0.0556], ["Ga", 0.1672, 0.1646, 0.0558], ["Ga", 0.3362, 0.5021, 0.0561], ["Ga", 0.5006, 0.8339, 0.0555], ["Ga", 0.5001, 0.3333, 0.0554], ["Ga", 0.667, 0.6663, 0.0548], ["Ga", 0.8331, 0.9989, 0.056], ["Ga", 0.6664, 0.1666, 0.0557], ["Ga", 0.8333, 0.5004, 0.0555], ["Ga", 0.0002, 0.8333, 0.0556], ["Ga", 0.9987, 0.3335, 0.0565], ["N", 0.0, 0.5, 0.0697], ["N", 0.1667, 0.8333, 0.0697], ["N", 0.0, 0.0, 0.0697], ["N", 0.1667, 0.3333, 0.0697], ["N", 0.3333, 0.6667, 0.0697], ["N", 0.3333, 0.1667, 0.0697], ["N", 0.5, 0.5, 0.0697], ["N", 0.6667, 0.8333, 0.0697], ["N", 0.5, 0.0, 0.0697], ["N", 0.6667, 0.3333, 0.0697], ["N", 0.8333, 0.6667, 0.0697], ["N", 0.8333, 0.1667, 0.0697], ["Ga", 0.0, 0.5, 0.1119], ["Ga", 0.1667, 0.8333, 0.1119], ["Ga", 0.0, 0.0, 0.1119], ["Ga", 0.1667, 0.3333, 0.1119], ["Ga", 0.3333, 0.6667, 0.1119], ["Ga", 0.3333, 0.1667, 0.1119], ["Ga", 0.5, 0.5, 0.1119], ["Ga", 0.6667, 0.8333, 0.1119], ["Ga", 0.5, 0.0, 0.1119], ["Ga", 0.6667, 0.3333, 0.1119], ["Ga", 0.8333, 0.6667, 0.1119], ["Ga", 0.8333, 0.1667, 0.1119], ["N", 0.1667, 0.6667, 0.1256], ["N", 0.3333, 1.0, 0.1256], ["N", 0.1667, 0.1667, 0.1256], ["N", 0.3333, 0.5, 0.1256], ["N", 0.5, 0.8333, 0.1256], ["N", 0.5, 0.3333, 0.1256], ["N", 0.6667, 0.6667, 0.1256], ["N", 0.8333, 1.0, 0.1256], ["N", 0.6667, 0.1667, 0.1256], ["N", 0.8333, 0.5, 0.1256], ["N", 0.0, 0.8333, 0.1256], ["N", 1.0, 0.3333, 0.1256], ["Ga", 0.1667, 0.6667, 0.1678], ["Ga", 0.3333, 1.0, 0.1678], ["Ga", 0.1667, 0.1667, 0.1678], ["Ga", 0.3333, 0.5, 0.1678], ["Ga", 0.5, 0.8333, 0.1678], ["Ga", 0.5, 0.3333, 0.1678], ["Ga", 0.6667, 0.6667, 0.1678], ["Ga", 0.8333, 1.0, 0.1678], ["Ga", 0.6667, 0.1667, 0.1678], ["Ga", 0.8333, 0.5, 0.1678], ["Ga", 0.0, 0.8333, 0.1678], ["Ga", 1.0, 0.3333, 0.1678], ["N", 0.0, 0.5, 0.1816], ["N", 0.1667, 0.8333, 0.1816], ["N", 0.0, 0.0, 0.1816], ["N", 0.1667, 0.3333, 0.1816], ["N", 0.3333, 0.6667, 0.1816], ["N", 0.3333, 0.1667, 0.1816], ["N", 0.5, 0.5, 0.1816], ["N", 0.6667, 0.8333, 0.1816], ["N", 0.5, 0.0, 0.1816], ["N", 0.6667, 0.3333, 0.1816], ["N", 0.8333, 0.6667, 0.1816], ["N", 0.8333, 0.1667, 0.1816], ["Ga", 0.0, 0.5, 0.2237], ["Ga", 0.1667, 0.8333, 0.2237], ["Ga", 0.0, 0.0, 0.2237], ["Ga", 0.1667, 0.3333, 0.2237], ["Ga", 0.3333, 0.6667, 0.2237], ["Ga", 0.3333, 0.1667, 0.2237], ["Ga", 0.5, 0.5, 0.2237], ["Ga", 0.6667, 0.8333, 0.2237], ["Ga", 0.5, 0.0, 0.2237], ["Ga", 0.6667, 0.3333, 0.2237], ["Ga", 0.8333, 0.6667, 0.2237], ["Ga", 0.8333, 0.1667, 0.2237], ["N", 0.1667, 0.6667, 0.2375], ["N", 0.3333, 1.0, 0.2375], ["N", 0.1667, 0.1667, 0.2375], ["N", 0.3333, 0.5, 0.2375], ["N", 0.5, 0.8333, 0.2375], ["N", 0.5, 0.3333, 0.2375], ["N", 0.6667, 0.6667, 0.2375], ["N", 0.8333, 1.0, 0.2375], ["N", 0.6667, 0.1667, 0.2375], ["N", 0.8333, 0.5, 0.2375], ["N", 0.0, 0.8333, 0.2375], ["N", 1.0, 0.3333, 0.2375], ["H", 0.3333, 1.0, 0.2595], ["H", 0.1667, 0.1667, 0.2595], ["H", 0.3333, 0.5, 0.2595], ["H", 0.5, 0.8333, 0.2595], ["H", 0.6667, 0.6667, 0.2595], ["H", 0.6667, 0.1667, 0.2595], ["H", 0.8333, 0.5, 0.2595], ["H", 0.0, 0.8333, 0.2595], ["H", 1.0, 0.3333, 0.2595], ["Sc", 0.3227, 0.4968, 0.6702], ["Ta", 0.1121, 0.5506, 0.7726], ["Ta", 0.4495, 0.9315, 0.8346], ["O", 0.481, 0.6682, 0.6929], ["Sc", 0.336, 0.1657, 0.7943], ["O", 0.8429, 0.8791, 0.8059], ["Ta", 0.271, 0.8764, 0.7669], ["Sc", 0.0003, 0.836, 0.9325], ["Sc", 0.5107, 0.8503, 0.667], ["O", 0.8005, 0.912, 0.7518], ["O", 0.9814, 0.9928, 0.9594], ["O", 0.3224, 0.3195, 0.691], ["O", 0.8448, 0.197, 0.6427], ["O", 0.035, 0.7426, 0.8553], ["O", 0.3665, 0.0236, 0.8577], ["O", 0.6762, 0.3193, 0.8648], ["Sc", 0.1643, 0.6657, 0.6708], ["O", 0.3271, 0.7733, 0.8533], ["O", 0.0176, 0.5161, 0.9615], ["O", 0.7485, 0.0598, 0.91], ["O", 0.0106, 0.6645, 0.9124], ["O", 0.6413, 0.8059, 0.6435], ["O", 0.3349, 0.1676, 0.6442], ["O", 0.4391, 0.906, 0.7461], ["Ta", 0.8266, 0.4977, 0.6663], ["O", 0.9946, 0.331, 0.781], ["Sc", 0.1796, 0.3089, 0.7747], ["O", 0.2897, 0.0467, 0.7527], ["Sc", 0.9656, 0.7058, 0.8169], ["O", 0.7559, 0.5886, 0.7677], ["O", 0.8297, 0.1404, 0.9618], ["O", 0.4946, 0.4986, 0.6464], ["O", 0.7822, 0.5736, 0.835], ["Sc", 0.3309, 0.9964, 0.6705], ["Sc", 0.3676, 0.6994, 0.7274], ["O", 0.8242, 0.3519, 0.6894], ["Sc", 0.857, 0.5042, 0.9382], ["O", 0.6919, 0.487, 0.9129], ["Sc", 0.9832, 0.3172, 0.6695], ["O", 0.085, 0.1405, 0.7451], ["O", 0.8701, 0.6773, 0.9602], ["Sc", 0.627, 0.9451, 0.7629], ["O", 0.0142, 0.5533, 0.8067], ["Sc", 0.9935, 0.8422, 0.6716], ["O", 0.9857, 0.5065, 0.6437], ["O", 0.3539, 0.305, 0.7634], ["O", 0.2711, 0.7258, 0.7914], ["Sc", 0.4902, 0.3272, 0.6695], ["O", 0.6736, 0.8421, 0.9596], ["O", 0.9705, 0.6492, 0.6897], ["Sc", 0.408, 0.6397, 0.7967], ["Sc", 0.2072, 0.8401, 0.878], ["Sc", 0.8457, 0.5274, 0.8728], ["O", 0.5221, 0.7272, 0.7578], ["Sc", 0.6911, 0.1715, 0.9374], ["O", 0.7599, 0.13, 0.7383], ["Sc", 0.655, 0.1677, 0.7059], ["O", 0.2163, 0.4695, 0.808], ["O", 0.476, 0.9861, 0.6437], ["O", 0.1916, 0.9738, 0.9103], ["O", 0.3188, 0.6526, 0.9613], ["O", 0.8281, 0.8311, 0.6927], ["Sc", 0.267, 0.1796, 0.7272], ["O", 0.6671, 0.3652, 0.6426], ["Sc", 0.6331, 0.4537, 0.8085], ["Sc", 0.1482, 0.1594, 0.6658], ["O", 0.9056, 0.1892, 0.8426], ["O", 0.1657, 0.0123, 0.6915], ["Sc", 0.4743, 0.2347, 0.867], ["O", 0.4997, 0.0135, 0.9602], ["Ta", 0.8146, 0.9729, 0.9369], ["O", 0.1464, 0.1414, 0.8003], ["O", 0.2533, 0.518, 0.7541], ["O", 0.3819, 0.9946, 0.8006], ["Sc", 0.7923, 0.2291, 0.8747], ["O", 0.3575, 0.1651, 0.9582], ["O", 0.3331, 0.8225, 0.6907], ["O", 0.657, 0.9872, 0.6943], ["O", 0.8223, 0.3332, 0.9136], ["O", 0.1882, 0.851, 0.9605], ["O", 0.6729, 0.335, 0.9601], ["O", 0.8648, 0.8742, 0.9119], ["O", 0.1735, 0.7052, 0.743], ["Ta", 0.3494, 0.0064, 0.934], ["O", 0.6274, 0.0331, 0.8523], ["Sc", 0.7673, 0.0081, 0.8254], ["O", 0.8266, 0.6641, 0.6448], ["Sc", 0.0023, 0.9819, 0.7765], ["O", 0.4776, 0.1655, 0.6931], ["O", 0.3254, 0.8415, 0.9141], ["Sc", 0.1868, 0.6741, 0.9398], ["O", 0.5525, 0.5875, 0.8034], ["O", 0.0141, 0.9902, 0.6427], ["O", 0.416, 0.3264, 0.8987], ["O", 0.167, 0.5062, 0.69], ["O", 0.6801, 0.5014, 0.6917], ["Sc", 0.7883, 0.5076, 0.7328], ["Sc", 0.6983, 0.7272, 0.7767], ["O", 0.1589, 0.8299, 0.6461], ["Ta", 0.7992, 0.2767, 0.7686], ["O", 0.5088, 0.162, 0.9145], ["Sc", 0.0259, 0.3891, 0.829], ["O", 0.1615, 0.3347, 0.6441], ["O", 0.9523, 0.4334, 0.863], ["O", 0.0827, 0.845, 0.7829], ["O", 0.9345, 0.4722, 0.7503], ["O", 0.7177, 0.3314, 0.7959], ["O", 0.6762, 0.3044, 0.7397], ["O", 0.5474, 0.8568, 0.8084], ["O", 0.4584, 0.2903, 0.8255], ["Sc", 0.8402, 0.0082, 0.7117], ["O", 0.9972, 0.166, 0.6897], ["Sc", 0.66, 0.6795, 0.6722], ["Ta", 0.524, 0.3574, 0.931], ["O", 0.4923, 0.462, 0.9588], ["O", 0.3218, 0.6596, 0.6444], ["O", 0.7435, 0.1032, 0.7913]]}, "definitions": "The barrier for holes is the channel's valence edge less the insulator's, and that for electrons is the insulator's conduction edge less the channel's. By our own rule, the glass's valence edge passes over one filled level for every 20 anions, which in oxides usually puts it 0.2 to 0.7 eV under the highest, and with nitrogen can put it further. Its conduction edge passes over up to as many empty levels that are spread over fewer than ten atoms.", "run_times": ["r²SCAN and HSE06 on the channel's crystal (4 atoms): 11 s on 16 vCPUs (Intel Xeon).", "melt, quench and vibrations of the glass with PET-MAD, 6 runs (108 atoms): 968 to 3,310 s each on 4 vCPUs (AMD EPYC, Intel Xeon).", "r²SCAN relaxation of the glass in the DFT code, 6 runs (108 atoms): 245 to 1,300 s each on 16 vCPUs (AMD EPYC, Intel Xeon).", "levels of the glass in the DFT code, once with HSE06 and twice with dielectric-dependent PBE0, 6 runs (108 atoms): 256 to 630 s each on 16 vCPUs (AMD EPYC, Intel Xeon).", "melt and quench of the insulator on the channel with PET-MAD, 10 runs (285 atoms): 604 to 3,430 s each on 16 vCPUs (AMD EPYC, Intel Xeon).", "r²SCAN relaxation of the stack in the DFT code, 10 runs (375 atoms): 436 to 1,107 s each on 16 vCPUs (AMD EPYC, Intel Xeon)."]}